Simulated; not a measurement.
{"formula": "Mg2In5Ga", "space_group": "Cmcm", "property": "relaxed structure and formation energy", "method": {"name": "r²SCAN", "program": "dft", "known_error": "On alloys and other crystals with few anions or none in our tests, it missed measured formation enthalpies by 0.05 eV per atom and volumes by 1.5% on average. Its competing phases and elements may have used any of our builds. Put on one zero, their energies agreed within 0.13 meV per atom in nine of ten, but about one magnetic run in fifty ended in another state."}, "notes": ["A learned potential took the relaxation's first steps, and DFT finished it. No distortion of lower symmetry was looked for, except any that an order of spins or orbitals brings, so the crystal may be unstable against one.", "The hull is built from a list of measured and predicted phases of these elements, in the same method. Most of those were relaxed by a learned potential and then loosely by DFT, which in a few left the potential's cell as it was.", "The states at the Fermi level are averaged over about 0.1 eV.", "A label such as In1 counts that element's sites, in the structure's order.", "The formation energy is relative to hcp Mg, tetragonal In and α-Ga.", "Our list of phases has no other structure of this formula, so none was compared."], "structure": {"cell": {"a": 4.357, "b": 10.494, "c": 16.617}, "sites": [["Mg", "8f", 0, 0.2545, 0.1533], ["In", "4c", 0, 0.5573, 0.25], ["In", "8f", 0, 0.0311, 0.6019], ["In", "8f", 0, 0.3504, 0.5293], ["Ga", "4c", 0, 0.84, 0.25]], "relaxed_in": "r²SCAN", "before_relaxation": {"source": "a calculated one from the Alexandria database", "space_group": "Cmcm", "cell": {"a": 4.404, "b": 10.733, "c": 16.674}, "sites": [["Mg", "8f", 0, 0.2467, 0.1533], ["In", "4c", 0, 0.5472, 0.25], ["In", "8f", 0, 0.0377, 0.5998], ["In", "8f", 0, 0.3502, 0.5306], ["Ga", "4c", 0, 0.8308, 0.25]]}}, "values": {"formation_energy_eV_per_atom": -0.042, "energy_above_hull_meV_per_atom": 54, "cohesive_energy_eV_per_atom": 2.32, "band_gap_eV": 0.0, "states_at_fermi_level_per_eV_per_atom": 0.41, "unenhanced_sommerfeld_coefficient_mJ_per_K2_per_mol_of_atoms": 0.97, "density_g_per_cm3": 6.05, "volume_Å3_per_atom": 23.74, "magnetic_order": "none", "dimensions_of_bonding": 3, "is_polar": false, "nearest_neighbours_Å": {"In–Ga": 2.81, "Mg–Ga": 2.85, "In–In": 3.13}, "neighbours": {"Mg": "2 Ga at 2.85 Å, 9 In at 3.12 to 3.56 Å and 1 Mg at 3.21 Å [distorted cuboctahedron]", "In1": "3 Ga (1 at 2.97 and 2 at 3.15 Å), 6 Mg (4 at 3.41 and 2 at 3.56 Å) and 4 In at 3.42 Å", "In2": "1 Ga at 2.81 Å, 3 Mg (1 at 3.12 and 2 at 3.25 Å) and 8 In at 3.13 to 3.56 Å [cuboctahedron]", "In3": "8 In at 3.13 to 3.56 Å and 3 Mg (2 at 3.19 and 1 at 3.20 Å)", "Ga": "5 In (2 at 2.81, 1 at 2.97 and 2 at 3.15 Å) and 4 Mg at 2.85 Å"}, "lowest_mixture_of_other_formulas": [{"formula": "Mg2In5", "space_group": "P4/mbm", "share_of_atoms": 0.438, "formation_energy_eV_per_atom": -0.096, "structure_is_by_analogy": true}, {"formula": "MgInGa", "space_group": "F-43m", "share_of_atoms": 0.375, "formation_energy_eV_per_atom": -0.144, "structure_is_from": "Alexandria"}, {"formula": "In", "share_of_atoms": 0.188}], "energy_above_that_mixture_meV_per_atom": 54}, "notes_on_the_results": {"notes": ["No moments survive from a start with parallel spins."]}, "run_times": {"relaxation_and_ground_state": ["The learned potential PET-MAD, first guess at the structure, which DFT may not use (16 atoms): 17 s on 4 vCPUs (AMD EPYC).", "r²SCAN single point, 2 runs (16 atoms): 20 s (120 k-points, light settings) and 44 s (40 k-points, spin-polarised) on 4 vCPUs (Intel Xeon).", "r²SCAN single point, 2 runs (16 atoms): 10 s (288 k-points) and 12 s (120 k-points, spin-polarised, light settings) on 16 vCPUs (AMD EPYC).", "r²SCAN relaxation, 2 runs (16 atoms): 11 s (120 k-points, 5 steps) and 37 s (288 k-points, 7 steps) on 16 vCPUs.", "r²SCAN single point with band energies (16 atoms, 120 k-points, bands at 130 k-points): 21 s on 16 vCPUs (AMD EPYC).", "Together these used 30 vCPU-minutes."]}}